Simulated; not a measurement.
{"formula": "CaIr6Ga12", "space_group": "R-3m", "property": "optical response and colour of a metal", "method": {"name": "r²SCAN", "program": "dft", "known_error": "In our tests on 21 metals, its reflectance near 633 nm missed the measured one by 4 percentage points in the median, but by 19 to 28 in copper, TiN and AuAl₂, and in an earlier test by 38 in VN."}, "notes": ["The spectrum is that of independent particles, without local fields or spin–orbit coupling. The free electrons' damping isn't calculated, but taken as 0.1 eV. The transitions between bands are smeared by 0.1 eV, and their lifetimes, which would smooth peaks and dips, are left out.", "A reflectance is a flat surface's at normal incidence, and the colour is that of its mirror reflection in daylight. They and ε are means over polarisations. The film is free-standing and has that mean ε, and the sunlight is AM1.5G. The sphere is far smaller than the wavelength, and a value for a range is a mean over photon energy.", "The lowest plasmon is taken as the first energy at which ε₁ rises through zero with an ε₂ under 2, or under 5 if that zero is sharp. The strongest peak of energy loss can lie far higher. Over 8 eV ε₁ often grazes zero, so the plasmon can be many eV wide, and another zero could have counted. Its energy hasn't been tested against measurement."], "structure": {"cell": {"a": 11.442, "c": 8.5}, "sites": [["Ca", "3a", 0, 0, 0], ["Ir", "18h", 0.1372, 0.8628, 0.5894], ["Ga", "18g", 0.3832, 0, 0.5], ["Ga", "18h", 0.0937, 0.9063, 0.3121]], "relaxed_in": "r²SCAN", "starting_structure": "a calculated one from the Alexandria database"}, "values": {"unscreened_plasma_energy_of_free_electrons_eV": 3.55, "least_unscreened_plasma_energy_over_polarisations_eV": 3.1, "polarisation_of_plasmon_and_onset": "across c", "lowest_plasmon_eV": 16.55, "interband_onset_eV": null, "reflectance_percent": {"450 nm": 47, "550 nm": 47, "633 nm": 48, "650 nm": 48}, "permittivity_at_633_nm": {"ε1": 5.3, "ε2": 18}, "interband_ε2": {"0.5 eV": 50, "0.75 eV": 44, "1 eV": 30, "1.25 eV": 20, "1.5 eV": 14, "2 eV": 17, "3 eV": 13, "5 eV": 12}, "colour_CIELAB": {"L*": 74, "a*": 1, "b*": 0, "C*": 1}, "sunlight_absorbed_by_an_opaque_piece_percent": 47, "daylight_through_a_10_nm_film_percent": 26, "width_of_hyperbolic_range_eV": 0.0, "absorption_of_a_small_sphere_in_water_um2_per_um3": {"400 to 700 nm": 14, "700 to 1350 nm": 7.4}, "mean_interband_ε2_from_800_to_2500_nm": 30}, "ground_state": {"method": "r²SCAN", "program": "dft", "energy_above_hull_meV_per_atom": 85, "magnetic_order": "none"}, "notes_on_the_results": {"notes": ["The free electrons' plasma energy is 3.55 eV (3.7 across c and 3.1 along c). The plasmon is given for light polarised across c, where the crystal conducts best. That polarisation's ε₁ first rises through zero at 1.51 eV, but with an ε₂ of 12 that is too damped to count as a plasmon. The lowest zero that is sharp, or has little loss, is the plasmon at 16.55 eV.", "Up to 8 eV, the mean ε₂ of the transitions between bands has a local peak of 17 at 2.0 eV. For light polarised across c, the ε₂ of the transitions between bands is already over 1 at 0.3 eV, the lowest energy that is looked at, so no onset is given. A clear window, in which it stays under 1 just above the plasmon, is looked for only where the plasmon lies under 5 eV.", "At 633 nm, depending on the polarisation, it reflects 47% across c and 51% along c, a contrast of 4 points.", "Between 0.5 and 5 eV, a small sphere of it in water absorbs with its most prominent peak at 1.56 eV, where its cross-section for each volume is 12 μm² per μm³ and ε is 2.1 + 11i for the polarisation that absorbs most. By 5 eV that cross-section has risen further, to 42. The sphere's plasmon needs ε₁ near −3.5 and a small ε₂.", "From 0.67 eV to 0.87 eV, ε₁ is negative for one polarisation and positive for another, and that is the widest of several such stretches. But to count as hyperbolic it has to be larger in size than ε₂ in both, and no such range is 0.05 eV wide. Within that stretch it comes nearest at 0.76 eV, where ε is −19 + 47i across c and 3.4 + 46i along c."]}, "run_times": {"this_property": ["r²SCAN single point with independent-particle optics (19 atoms, 6×6×6 k-mesh, 266 bands, k·p interpolation between the k-points): 4.0 min on 4 vCPUs (Intel Xeon)."]}}